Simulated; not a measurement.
{"formula": "Sn3As4", "space_group": "C2/m", "property": "orbital make-up of the electronic states", "method": {"name": "r²SCAN+rVV10, with Löwdin's projections of the states", "program": "our DFT code", "known_error": "In our tests on 61 crystals, our DFT code and VASP agreed within 0.05 eV on a centre and 1 point on a share nine times in ten, but another choice of orbitals often changes a share by 10 to 60% of itself, and typically moves a centre by 0.1 eV, or by 0.3 for an early metal's d and 0.7 for a metal's p."}, "notes": ["Our DFT code projects the states on free atoms' orbitals, made orthogonal by Löwdin's method, and our own script averages over energy, so counts and shares are approximate.", "A shell's centre is the mean energy of the middle 80% of its filled states, over all its element's atoms, and its marks are the means around their 10% and 90% points. Its count includes its share of the bonds, so a formally empty shell has one too.", "Energies are from the Fermi level, and states are counted down to −17 eV. A shell may have gaps between its marks, so its centre is a mean and needn't be a level. Weight in a distant band can pull a mark far out, and the centre too.", "Densities of states are of both spins, and are converged to about 5%, except beside narrow peaks and in dips. Those at the Fermi level are averaged over about 0.1 eV, so beside a steep edge they take in its tail.", "The rest of the states lies in shells that aren't named, such as most elements' outer s, or in no orbital, as between the atoms.", "These states are calculated without spin–orbit coupling, which would split Sn 5p."], "caution": "The crystal's structure or ground state is in some doubt; see the notes after the results.", "values": {"filled_shells": {"Sn 5s": {"electrons_per_atom": 1.5, "centre_eV": -7.15, "lower_mark_eV": -11.7, "upper_mark_eV": -2.0}, "Sn 5p": {"electrons_per_atom": 2.2, "centre_eV": null, "lower_mark_eV": null, "upper_mark_eV": -1.1}, "As 4s": {"electrons_per_atom": 1.7, "centre_eV": -10.91, "lower_mark_eV": -13.2, "upper_mark_eV": -5.0}, "As 4p": {"electrons_per_atom": 3.5, "centre_eV": -3.31, "lower_mark_eV": -7.5, "upper_mark_eV": -1.0}}, "states_at_the_fermi_level_per_eV_per_atom": 0.31, "mean_states_per_eV_per_atom_in_ranges_from_the_fermi_level": {"−1.5 to 0 eV": 0.38, "−0.3 to 0 eV": 0.36, "0 to 0.3 eV": 0.33, "0 to 1.5 eV": 0.35}, "shares_at_the_fermi_level_percent": {"As 4p": 48, "Sn 5p": 26, "Sn 5s": 17, "As 4s": 6, "the rest": 3}, "states_at_the_fermi_level_per_eV_per_atom_of_its_element": {"Sn 5s": 0.12, "Sn 5p": 0.19, "As 4s": 0.032, "As 4p": 0.27}}, "structure": {"cell": {"a": 14.667, "b": 3.991, "c": 6.812, "beta": 116.31}, "sites": [["Sn", "2a", 0, 0, 0], ["Sn", "4i", 0.3102, 0, 0.2674], ["As", "4i", 0.0722, 0, 0.465], ["As", "4i", 0.3529, 0, 0.9247]], "relaxed_in": "r²SCAN+rVV10", "starting_structure": "a calculated one from the Open Quantum Materials Database"}, "ground_state": {"method": "r²SCAN+rVV10", "program": "our DFT code", "energy_above_hull_meV_per_atom": 70, "magnetic_order": "none"}, "notes_on_the_results": {"notes": ["Part of Sn 5p lies far down, among the s bands, which pull its lower mark down to −11.6 eV, and can pull its centre too, which comes out at −4.26 eV, so neither is given as a value.", "Within 1.5 eV of the Fermi level the density of states, per eV and atom and averaged over about 0.1 eV, is highest (0.51) at the lower end of that range. Within 1.5 eV of the Fermi level it is lowest (0.23) at +0.50 eV.", "The remaining notes are on the crystal's structure and ground state.", "Another structure of this formula, one from the Materials Project in space group P-43m, lies 56 meV per atom below the crystal."]}, "run_times": {"this_property": ["Our DFT code, r²SCAN+rVV10 single point with density of states (7 atoms, 486 k-points, 3,179-point k-mesh for the density of states): 54 s on 16 vCPUs (Intel Xeon)."]}}